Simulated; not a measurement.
{"formula": "IrAu2Zn3", "space_group": "Cmmm", "property": "electric field gradients and quadrupole couplings", "method": {"name": "r²SCAN", "program": "dft", "known_error": "These runs use's own PAW data, which differ from the ground state's."}, "notes": ["The gradients are for atoms at rest. Vzz is the tensor's principal value of largest size. A coupling is the size of eQVzz/h, for the isotope's tabulated quadrupole moment Q (Stone, IAEA, INDC(NDS)-0833, 2021). A site's number counts its element's sites in the structure's order.", "Spin–orbit coupling is left out, which can move the gradients at and beside Ir and Au. In our tests it moved some heavy elements' by next to nothing, and Bi's in Bi₂Se₃ by over half."], "caution": "Some of these results are doubtful; see the notes after them.", "values": {"sites": {"Ir": {"Vzz_1e21_V_per_m2": 13.8, "asymmetry": 0.1, "isotope": "191Ir", "quadrupole_coupling_size_MHz": 271, "highest_NQR_line_MHz": 136}, "Au1": {"Vzz_1e21_V_per_m2": 25.8, "asymmetry": 0.18, "Vzz_axis": "along c", "isotope": "197Au", "quadrupole_coupling_size_MHz": 341, "highest_NQR_line_MHz": 172}, "Au2": {"Vzz_1e21_V_per_m2": 14.9, "asymmetry": 0.11, "Vzz_axis": "along c", "isotope": "197Au", "quadrupole_coupling_size_MHz": 197, "highest_NQR_line_MHz": 98.7}, "Au3": {"Vzz_1e21_V_per_m2": 7.11, "asymmetry": 0.25, "Vzz_axis": "along c", "isotope": "197Au", "quadrupole_coupling_size_MHz": 94.0, "highest_NQR_line_MHz": 47.5}, "Zn1": {"Vzz_1e21_V_per_m2": 2.75, "asymmetry": 0.19, "isotope": "67Zn", "quadrupole_coupling_size_MHz": 8.12, "highest_NQR_line_MHz": 2.42}, "Zn2": {"Vzz_1e21_V_per_m2": 1.62, "asymmetry": 0.18, "isotope": "67Zn", "quadrupole_coupling_size_MHz": 4.79, "highest_NQR_line_MHz": 1.43}}}, "structure": {"cell": {"a": 4.088, "b": 12.294, "c": 7.124}, "sites": [["Ir", "4i", 0, 0.3357, 0], ["Au", "2a", 0, 0, 0], ["Au", "2d", 0, 0, 0.5], ["Au", "4j", 0, 0.3353, 0.5], ["Zn", "4l", 0, 0.5, 0.2382], ["Zn", "8n", 0, 0.1726, 0.2331]], "relaxed_in": "r²SCAN", "starting_structure": "a calculated one from the Alexandria database"}, "ground_state": {"method": "r²SCAN", "program": "dft", "energy_above_hull_meV_per_atom": 12, "magnetic_order": "none"}, "notes_on_the_results": {"notes": ["At Au3, a coarser mesh of k-points changes the gradient by 5%.", "By Löwdin's projections in the DFT code, Au1's d orbitals hold 9.71 electrons, and dxy + dx²−y² − (dxz + dyz)/2 − dz² is −0.06, with z along the axis of Vzz; Au2's d orbitals hold 9.78 electrons, and dxy + dx²−y² − (dxz + dyz)/2 − dz² is −0.02, with z along the axis of Vzz; Au3's d orbitals hold 9.78 electrons, and dxy + dx²−y² − (dxz + dyz)/2 − dz² is −0.02, with z along the axis of Vzz. These counts move charge from anions to cations, so they compare only between sites with like neighbours, and to about 0.03 electron. A positive imbalance makes Vzz more positive, but uneven p orbitals, which aren't counted, often outweigh it.", "The gradient at Au1, Au2 and Au3 is less sure than the known error says. Those of linear gold(I) were 11 to 38% too small, and those of square-planar gold(III) up to 1.9 mm/s off, most of all where the measured one is near zero.", "The gradient at Ir is less sure than the known error says.", "At Ir, Zn1 and Zn2, a coarser mesh of k-points may change the gradient by up to a quarter, or by 0.04 × 10²¹ V/m² where it is small."]}, "run_times": {"this_property": ["r²SCAN single point with electric field gradients (12 atoms, 1,120 k-points): 1.7 min on 4 vCPUs (Intel Xeon).", "r²SCAN single point with electric field gradients on a coarser k-mesh as a check (12 atoms, 480 k-points): 26 s on 4 vCPUs (Intel Xeon).", "r²SCAN single point (12 atoms, 480 k-points): 46 s on 4 vCPUs (AMD EPYC).", "Together these used 11 vCPU-minutes."]}}